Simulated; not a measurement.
{"formula": "NpSe2I12", "space_group": "R-3m", "property": "Bader charges", "method": {"name": "r²SCAN+rVV10, with Bader's analysis of the density", "program": "our DFT code", "known_error": "In our tests on over 100 crystals, our DFT code's and VASP's mean charges of an element differed by 0.01 e in the median, and by about 0.3 e at most, in perchlorates, where our DFT code's match a calculation with all the electrons."}, "notes": ["Sites are numbered by element in the order of the structure's list, and are given only where an element's atoms differ by 0.05 e or more.", "A Bader charge is not an oxidation state: in a salt it's usually smaller, and in an alloy it also counts how the atoms share the space.", "Our own script averages the atoms' charges, and gives any maximum of the density on a bond between two like atoms of a non-metal or metalloid to those atoms.", "The values leave out spin–orbit coupling.", "The remaining notes are on the crystal's structure and ground state.", "A partly filled 5f shell has several states in r²SCAN, and a calculation can end in one that is up to 0.1 eV per atom above the lowest, with another gap and another ranking of the magnetic orders.", "The ground state's moments on neptunium are the spins alone, without the orbital moments that spin–orbit coupling brings. The real moments on neptunium, and their order, may be quite different, or they may vanish.", "r²SCAN puts the filled 5f levels of neptunium too high and the empty ones too low, so the real gap may be much wider than r²SCAN's, as it was by 1.5 to 2 eV in our tests of three dioxides.", "r²SCAN+rVV10 can choose the wrong magnetic order, or give one to a crystal that really has none."], "caution": "The crystal's structure or ground state is in some doubt; see the notes after the results.", "values": {"mean_charges_e": {"Np": 1.9, "Se": 0.06, "I": -0.17}, "charges_of_unlike_sites_e": {"I1": -0.39, "I2": 0.06}, "mean_basin_volumes_Å3": {"Np": 21.6, "Se": 24.1, "I": 50.3}}, "structure": {"cell": {"a": 13.064, "c": 15.319}, "sites": [["Np", "3a", 0, 0, 0], ["Se", "6c", 0, 0, 0.2913], ["I", "18h", 0.1045, 0.8955, 0.1213], ["I", "18h", 0.104, 0.896, 0.6356]], "relaxed_in": "r²SCAN+rVV10", "starting_structure": "a calculated one, made by putting other elements into a structure from the Materials Project or the Crystallography Open Database and relaxing it with the learned potential PET-OMat"}, "ground_state": {"method": "r²SCAN+rVV10", "program": "our DFT code", "energy_above_hull_meV_per_atom": 49, "magnetic_order": "ferromagnetic", "kind_of_order_is_decided_in_this_method": false}, "notes_on_the_results": {"notes": ["The basins leave out 11% of the cell, where the density is under 0.001 electrons per bohr³.", "The remaining notes are on the crystal's structure and ground state.", "The crystal's relaxation moved far from the starting structure.", "The magnetic order is undecided, since the lowest states are too close to rank with confidence."]}, "run_times": {"this_property": ["Our DFT code, r²SCAN+rVV10 single point with Bader charges (15 atoms, 4×4×4 k-mesh, spin-polarised): 30 s on 16 vCPUs (AMD EPYC)."]}}